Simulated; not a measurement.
{"formula": "ZnTiF6", "space_group": "R-3", "property": "point defect", "of": {"defect": "Li on Zn's site"}, "method": {"name": "r²SCAN supercell at one k-point, searched from several starting structures in PBEsol, corrected for its size, and set against HSE06's band edges", "program": "VASP 6.6.1, with our DFT code for the band edges and the permittivity, and pydefect 0.10.1 for the correction", "known_error": "Twenty-four acceptors' levels were 0.26 eV from measured ones on average, and mostly too deep, and localised holes were up to 0.8 eV too deep; formation energies were 0.5 eV off for Schottky and Frenkel pairs, nearly all in halides, and a like calculation of neutral oxygen vacancies was 0.8 eV off."}, "notes": ["Charges from +1 to −1 were calculated, in a supercell of 64 atoms whose images lie 10.3 Å apart. There, at one mean-value k-point, away from Γ, VASP relaxed ten defect structures with PBEsol, and then, with r²SCAN, the best at each charge that the defect held. A relaxation stops, often at its first step in the second functional, once it is predicted to gain under 4 meV more in the first or 8 meV in the second, and that gain is counted. One that runs out of steps may have up to 50 meV left. The size correction (after Kumagai and Oba) uses a static permittivity of 8.3 to 9.2 by axis.", "The remaining notes are on the crystal's structure and ground state.", "The gap of a halide in r²SCAN is typically 25 to 35% too narrow, by our tests."], "caution": "Some of these results are doubtful; see the notes after them.", "values": {"host_band_gap_eV": 6.54, "stable_charges": [0, -1], "further_charges_may_be_stable": true, "transition_levels": [{"charges": "0/-1", "above_valence_band_eV": 1.77, "below_conduction_band_eV": 4.77, "kind": "hole localised at the defect"}], "formation_energy_with_fermi_level_at_valence_band_top_eV": {"+1": 1.51, "0": 1.22, "-1": 3.0}, "formation_energy_with_fermi_level_in_mid_gap_eV": -0.27, "growth_for_these_energies": {"favours_the_defect": "most", "chemical_potentials_from_elements_at_0_K_eV": {"Li": -5.64, "Zn": -5.98}, "in_equilibrium_with": ["F₂ gas at 1000 K and 1 bar", "solid TiF₄ from the Materials Project", "solid Li₂TiF₆ from the Materials Project"]}, "unpaired_electrons": {"0": 1, "-1": 0}, "capture_of_a_carrier": {"charge_before": 0, "captures": "electron", "zero_phonon_line_eV": 4.77, "relaxation_energy_eV": 2.45, "mean_phonon_energy_meV": 42, "huang_rhys_factor": 58.1, "classical_barrier_to_nonradiative_capture_eV": 0.55, "emission_peak_if_radiative_eV": 2.32, "emission_width_at_300_K_eV": 0.92}}, "structure": {"cell": {"a": 5.147, "c": 13.513}, "sites": [["Zn", "3a", 0, 0, 0], ["Ti", "3b", 0, 0, 0.5], ["F", "18f", 0.0135, 0.4004, 0.2468]], "relaxed_in": "r²SCAN", "starting_structure": "a calculated one from the Materials Project"}, "ground_state": {"method": "r²SCAN", "program": "our DFT code", "energy_above_hull_meV_per_atom": 0, "magnetic_order": "none"}, "notes_on_the_results": {"notes": ["Aligned by the mean electrostatic potential, HSE06's valence-band top lies 1.31 eV below r²SCAN's, and its conduction-band bottom 0.67 eV above r²SCAN's, whose gap is 4.56 eV with the supercell's settings. Unless it is said below, a deep level stays put while those edges move, so its depth changes by that edge's shift.", "At the level (0/−1) the hole is localised on a single F (one with 1 Li and 1 Ti neighbours). Its energy is taken from the orbital that it empties, in the distorted cell with that orbital filled, since r²SCAN would spread it out, and moves with the valence-band top from r²SCAN to HSE06. It isn't known whether the defect can turn positive, since no starting structure put a second hole into the first one's distortion.", "At a charge of −1, it has 6 F at 2.00 to 2.03 Å, where Zn had 6 F at 2.01 Å. At a charge of 0 the defect has the localised hole. 95% of its orbital is on one F. The F's bond to Ti, of 1.82 Å, lengthens by 0.51 Å, and its bond to Li, of 2.03 Å, lengthens by 0.10 Å. The angle between those two bonds closes from 148° to 139°.", "At a charge of +1 it or the atoms near it can rearrange, but the best such structure that was found misses being stable by 0.28 eV where it comes nearest: it has 5 F at 1.79 to 2.16 Å, where Zn had 6 F at 2.01 Å (of which 1 F is now 2.26 Å away), and lies 0.6 Å off the site, and one F atom has moved 1.0 Å off its site, and two F have formed a bond of 1.41 Å.", "At a charge of 0 the defect can capture an electron from the conduction-band bottom, which frees 4.77 eV. The atoms then move, by 4.1 amu^½ Å in mass-weighted distance, and give 2.45 eV to phonons, so the emission peaks at 2.32 eV. Of that relaxation, 0.60 eV is the correction for the cell's size, mostly for the ions' polarisation beyond it. The motion and its forces are only those within the cell. By the forces that set off that motion, the phonons' mean energy is 42 meV, and so the Huang–Rhys factor is 58. That makes the band 0.76 eV wide at half its height in the cold, and 0.92 eV at 300 K. The two states' parabolas cross 0.55 eV up, which is the classical barrier to capture without light. Any error in HSE06's gap passes into these energies. Stiff modes rule the phonons' mean energy, so the Huang–Rhys factor is a lower bound. The electron is taken from its band's edge, though by this method it first traps itself in this crystal, by 1.21 eV, which would lower the zero-phonon line by as much. In our tests in GaN, this method's emission peaks were 0.15 to 0.9 eV too low.", "By this method a hole also traps itself in the perfect crystal, by 1.22 eV, so no more than the rest of its depth binds it to the defect.", "F₂ is taken as no richer than at 1000 K and 1 bar, and all else is at 0 K. With the Fermi level less than 3.55 eV below the conduction-band bottom its energy is below zero, so it would form until it had pushed the Fermi level back.", "Only the nearest neighbours are listed, so longer bonds may be left out. HSE06 often makes so wide a gap too narrow, by a few tenths of an eV or, in the widest, by over 2 eV, so levels may lie further from one edge or both than is given, and one just inside the true gap may be missed. The edges' error also passes into the formation energies of charged states, and of those with a shallow or localised carrier.", "The remaining notes are on the crystal's structure and ground state.", "An estimate puts this formula's other structure higher. It rests on a stored DFT result in ABINIT's r²SCAN, shifted by a fit to the scale of our DFT code's r²SCAN. Only the shift depends on a structure that a learned potential relaxed."]}, "run_times": {"this_property": ["Our DFT code, r²SCAN single point (8 atoms, 98 k-points): 4 s on 4 vCPUs (AMD EPYC).", "Our DFT code, HSE06 single point (8 atoms, 4×4×4 k-mesh): 8 s on 16 vCPUs (AMD EPYC).", "Our DFT code, r²SCAN single point with band energies (8 atoms, 6×6×6 k-mesh, bands at 4 k-points): 6 s on 4 vCPUs (Intel Xeon).", "Our DFT code, r²SCAN DFPT Γ-point phonons, permittivity and Born charges with their ground state (8 atoms, 98 k-points, further k-points of its own for the field's response): 15 s on 16 vCPUs (AMD EPYC).", "pydefect, finite-size charge corrections, 13 runs: 1 to 3 s each on 4 vCPUs (AMD EPYC), summing to 30 s.", "Its runs, timed or not, include those on the perfect crystal, and any on an element, but not those behind its hull of competing phases."]}}